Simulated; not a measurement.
{"formula": "Rb3Li2PdF9", "space_group": "P-3m1", "property": "electric field gradients and quadrupole couplings", "method": {"name": "r²SCAN", "program": "dft", "known_error": "In our tests on 74 crystals, 83 quadrupole couplings of various elements lay typically 10% from the measured ones, and within 25% four times in five, though small ones can be far off."}, "notes": ["The gradients are for atoms at rest. Vzz is the tensor's principal value of largest size. A coupling is the size of eQVzz/h, for the isotope's tabulated quadrupole moment Q (Stone, IAEA, INDC(NDS)-0833, 2021). A site's number counts its element's sites in the structure's order.", "The remaining notes are on the crystal's structure and ground state.", "In our tests on compounds of Rh, Ir, Pd, Pt or Au with oxygen or a halogen, the gap in r²SCAN was typically 30 to 50% narrower than HSE06's, which may itself be too wide."], "values": {"sites": {"Rb1": {"Vzz_1e21_V_per_m2": 4.86, "asymmetry": 0.0, "isotope": "87Rb", "quadrupole_coupling_size_MHz": 15.7, "highest_NQR_line_MHz": 7.84}, "Rb2": {"Vzz_1e21_V_per_m2": -0.44, "asymmetry": 0.0, "isotope": "87Rb", "quadrupole_coupling_size_MHz": 1.4, "highest_NQR_line_MHz": 0.702}, "Li": {"Vzz_1e21_V_per_m2": 0.28, "asymmetry": 0.0, "Vzz_axis": "along c", "isotope": "7Li", "quadrupole_coupling_size_MHz": 0.267, "highest_NQR_line_MHz": 0.133}, "Pd": {"Vzz_1e21_V_per_m2": null}, "F1": {"Vzz_1e21_V_per_m2": 1.62, "asymmetry": 0.49}, "F2": {"Vzz_1e21_V_per_m2": 21.7, "asymmetry": 0.0}}}, "structure": {"cell": {"a": 5.893, "c": 7.471}, "sites": [["Rb", "1a", 0, 0, 0], ["Rb", "2d", "1/3", "2/3", 0.315], ["Li", "2d", "1/3", "2/3", 0.9108], ["Pd", "1b", 0, 0, 0.5], ["F", "3e", 0.5, 0, 0], ["F", "6i", 0.154, 0.846, 0.6476]], "relaxed_in": "r²SCAN", "starting_structure": "a calculated one from the Alexandria database"}, "ground_state": {"method": "r²SCAN", "program": "dft", "energy_above_hull_meV_per_atom": 18, "magnetic_order": "none"}, "notes_on_the_results": {"notes": ["In 10²¹ V/m², Vzz comes out as −0.19 (asymmetry 0.00) at Pd. That isn't given as a value, since it's what is left of large parts that cancel, on which our codes have disagreed."]}, "run_times": {"this_property": ["r²SCAN single point with electric field gradients (15 atoms, 240 k-points): 18 s on 4 vCPUs (Intel Xeon)."]}}